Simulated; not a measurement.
{"material": "amorphous Si₃₁Te₆₉", "family": "selector and phase-change alloys", "design": {"base": "Te", "second": "Si", "second_percent": 31, "third": null, "third_percent": 0, "fourth": null, "fourth_percent": 0}, "nominal_atomic_percent": {"Si": 31.0, "Te": 69.0}, "method": "One cell of this glass, which learned potentials quenched from the melt and DFT then relaxed. One cell's values scatter about the glass's. The melts were cooled under a load, which was chosen to bring six trial glasses near their measured densities. So fast a quench leaves more disorder than a real glass has, and the composition may really crystallise or unmix. VASP then calculated the cells in r²SCAN+rVV10 at one k-point, without spin. A cell counts as relaxed if no force is over 0.15 eV/Å. A learned potential proposes how the ions follow a strain or a field, and directions in which it slides are pinned. That can leave one cell's modulus a fifth too high. The moduli are Voigt's averages, an upper bound. Neighbours are counted within 0.4 Å of the sum of their covalent radii but not across four-membered rings, and their means are over the atoms. The mean bond length averages each kind of bond's median. The formation energy is from the elements' crystals and molecules, whose runs had their own cutoff and k-meshes, with no correction. The electrons' responses are plain r²SCAN's. The spectrum is of independent electrons on a finer mesh, with the empty bands raised by HSE06's shift. Tauc's line is fitted where α is 100,000 to 400,000 per cm. The index is at 1550 nm, from that spectrum alone. The index leaves out the defects' absorption, below the Tauc gap or under 0.25 eV in r²SCAN. A nearly gapless cell's index can be a fifth from the others'.", "check_against_measurements": {"summary": "Against measurements on chalcogenide films and glasses, this method's mean error, and its root-mean-square error in a change, were: density 3% low and 4% (32 cases, and 1 with no value); Young's modulus 14% low and 20% (32 cases); index 7% high and 11% (18 cases); dielectric constant κ 4% high and 24% (8 cases, and 2 with no value); Tauc gap 22% low and 29% (27 cases). Over amorphous materials of all sorts, they were 1% high and 2% for 50 bond lengths, and 1% high and 13% for 53 coordination numbers. Between like materials the Tauc gap did no better than predicting no change. There were too few cases to judge dielectric constant κ. No formation energy or thermal conductivity was compared.", "properties": {"density": {"bar": "met", "least_change_taken_as_resolved": "10%"}, "Young's modulus": {"bar": "missed, with an error in a change of 20%, against a bar of 13% and 44% for predicting no change", "least_change_taken_as_resolved": "22%"}, "refractive index": {"bar": "missed, with an error in a change of 11%, against a bar of 3.5% and 22% for predicting no change", "least_change_taken_as_resolved": "13%"}, "mean bond length": {"bar": "missed, with an error in a change of 2.7% among films, against a bar of 2% and 22% for predicting no change", "least_change_taken_as_resolved": "4%"}, "mean coordination number": {"bar": "missed, with an error in a change of 13% (15% among films), against a bar of 10% and 69% for predicting no change", "least_change_taken_as_resolved": "17%"}}, "failed": {"Tauc gap, between like materials": "an error in a change of 29%, against a bar of 9% and 24% for predicting no change"}}, "atoms_in_the_cell": {"Si": 31, "Te": 69}, "density_g_per_cm3": 4.473, "youngs_modulus_gpa": 17.225, "mean_coordination": 2.66, "mean_bond_length_angstrom": 2.563, "formation_energy_ev_per_atom": 0.021, "bulk_modulus_gpa": 12.137, "shear_modulus_gpa": 6.817, "failures": [], "structure_from_the_learned_potential": {"cubic_cell_side_angstrom": 15.264, "positions_angstrom": {"Si": [[5.496, 12.679, 7.566], [1.87, 9.279, 10.813], [5.109, 4.557, 13.474], [5.483, 13.245, 14.678], [5.866, 1.526, 0.007], [12.778, 5.821, 10.897], [9.906, 2.204, 7.111], [6.908, 3.757, 5.722], [6.537, 9.737, 2.36], [9.381, 7.413, 2.285], [6.394, 0.975, 8.02], [14.667, 4.67, 14.051], [12.312, 13.839, 2.08], [11.0, 12.063, 1.311], [6.907, 9.965, 8.392], [11.61, 3.137, 0.527], [0.688, 13.821, 2.534], [14.166, 9.033, 8.815], [12.466, 12.26, 8.548], [14.65, 1.733, 1.687], [14.69, 0.203, 9.601], [11.214, 8.979, 2.16], [5.882, 8.512, 9.956], [0.197, 8.101, 2.757], [13.582, 9.757, 11.009], [2.994, 15.012, 9.402], [11.61, 0.578, 7.434], [2.889, 10.8, 1.693], [13.575, 15.199, 0.665], [6.729, 13.597, 1.403], [3.56, 6.08, 11.387]], "Te": [[4.942, 2.742, 6.96], [7.584, 9.705, 0.072], [15.029, 4.566, 4.565], [6.834, 12.189, 9.64], [13.518, 0.819, 5.809], [0.753, 2.819, 15.139], [8.202, 6.969, 0.121], [2.093, 6.087, 5.714], [8.062, 5.55, 7.077], [7.911, 1.779, 13.719], [8.468, 1.889, 9.156], [1.28, 6.002, 1.871], [2.144, 13.728, 11.414], [5.328, 10.402, 6.451], [9.158, 3.635, 1.041], [10.556, 4.767, 10.974], [13.344, 6.634, 8.517], [4.791, 6.376, 9.198], [4.832, 3.729, 0.56], [7.472, 4.339, 12.66], [7.839, 8.385, 4.052], [9.212, 9.523, 7.646], [6.376, 0.637, 2.324], [11.76, 10.093, 15.195], [9.711, 7.414, 9.66], [0.905, 6.686, 14.394], [10.003, 5.181, 3.26], [12.7, 7.846, 12.422], [12.451, 1.36, 9.711], [4.137, 0.07, 14.191], [1.307, 9.645, 8.398], [10.562, 13.533, 7.45], [12.088, 1.14, 14.243], [13.888, 3.406, 6.835], [8.566, 1.984, 4.976], [0.252, 13.713, 0.003], [4.187, 8.821, 2.564], [3.074, 13.319, 7.544], [3.736, 11.379, 14.624], [13.005, 7.618, 3.32], [4.227, 10.124, 11.13], [7.436, 12.787, 13.19], [7.783, 8.019, 11.587], [6.845, 14.407, 6.283], [1.384, 1.562, 8.654], [5.01, 6.682, 5.644], [9.109, 13.718, 0.316], [11.768, 11.511, 10.869], [5.306, 0.328, 10.204], [12.853, 10.253, 7.04], [6.564, 12.095, 3.373], [15.256, 0.03, 12.063], [14.755, 13.278, 8.345], [0.324, 10.643, 12.276], [10.747, 4.572, 6.943], [4.701, 7.051, 13.437], [0.496, 10.065, 1.195], [1.162, 8.596, 5.06], [10.245, 14.956, 2.879], [10.378, 10.993, 3.469], [12.39, 5.339, 14.866], [13.909, 12.913, 3.797], [14.451, 3.994, 11.623], [2.84, 12.75, 3.317], [12.748, 2.918, 2.791], [1.181, 6.868, 11.182], [1.169, 0.95, 3.263], [5.771, 4.856, 3.741], [3.371, 3.631, 11.893]]}}, "structure_relaxed_by_dft": {"cubic_cell_side_angstrom": 15.315, "positions_angstrom": {"Si": [[5.518, 12.814, 7.524], [1.967, 9.287, 10.874], [5.143, 4.453, 13.305], [5.329, 13.319, 14.764], [5.81, 1.584, 0.067], [12.881, 5.896, 10.915], [10.174, 2.171, 7.194], [7.201, 3.679, 5.814], [6.277, 9.885, 2.33], [9.262, 7.376, 2.35], [6.624, 0.955, 8.045], [14.66, 4.733, 14.148], [12.218, 13.826, 2.093], [10.883, 12.03, 1.348], [6.93, 10.079, 8.398], [11.609, 3.206, 0.63], [0.551, 13.882, 2.552], [14.349, 9.097, 8.851], [12.641, 12.327, 8.595], [14.563, 1.697, 1.716], [14.895, 0.167, 9.747], [11.094, 8.924, 2.218], [5.932, 8.534, 9.888], [0.038, 8.181, 2.804], [13.712, 9.817, 11.039], [3.168, 15.176, 9.421], [11.881, 0.569, 7.496], [2.669, 10.905, 1.65], [13.47, 15.221, 0.701], [6.574, 13.689, 1.442], [3.592, 6.044, 11.147]], "Te": [[5.169, 2.701, 6.965], [7.439, 9.711, 0.095], [15.169, 4.661, 4.679], [6.7, 12.277, 9.677], [13.815, 0.862, 5.901], [0.609, 2.825, 15.239], [7.929, 6.962, 0.289], [1.89, 6.198, 5.791], [8.304, 5.47, 7.196], [7.986, 1.735, 13.997], [8.673, 1.872, 9.206], [1.207, 6.109, 1.973], [2.35, 13.708, 11.32], [5.25, 10.504, 6.505], [9.14, 3.592, 1.186], [10.647, 4.884, 10.917], [13.529, 6.71, 8.555], [4.696, 6.553, 8.926], [4.713, 3.813, 0.373], [7.558, 4.173, 12.676], [7.668, 8.571, 4.12], [9.274, 9.796, 7.722], [6.207, 0.669, 2.407], [11.598, 10.019, 15.306], [9.863, 7.483, 9.566], [1.044, 6.614, 14.48], [9.926, 5.204, 3.4], [12.829, 7.916, 12.449], [12.623, 1.262, 9.839], [4.135, 0.163, 14.181], [1.475, 9.653, 8.439], [10.794, 13.6, 7.415], [12.009, 1.18, 14.382], [14.073, 3.435, 7.028], [8.815, 1.863, 5.093], [0.119, 13.746, 0.03], [3.953, 8.89, 2.479], [3.193, 13.763, 7.355], [3.429, 11.598, 14.641], [12.905, 7.555, 3.322], [4.359, 9.983, 11.354], [7.287, 12.677, 13.373], [7.804, 7.804, 11.458], [7.056, 14.426, 6.297], [1.467, 1.634, 8.776], [5.429, 6.742, 4.665], [9.014, 13.751, 0.403], [11.872, 11.544, 10.884], [5.509, 0.349, 10.232], [13.047, 10.338, 7.073], [6.392, 12.186, 3.426], [0.281, 15.306, 12.166], [14.968, 13.251, 8.551], [0.419, 10.723, 12.274], [11.01, 4.538, 6.965], [4.813, 6.966, 13.183], [0.263, 10.153, 1.236], [0.872, 8.687, 5.151], [10.12, 14.844, 2.952], [10.308, 10.96, 3.555], [12.369, 5.405, 14.976], [13.832, 13.043, 3.871], [14.497, 4.045, 11.714], [2.683, 12.792, 3.332], [12.717, 2.904, 2.896], [1.215, 6.895, 11.282], [1.13, 0.952, 3.197], [6.15, 4.398, 3.606], [3.45, 3.584, 11.644]]}}, "run_times": ["melt and quench on a learned NEP in LAMMPS, and an anneal on PET-MAD-S 1.6, 6 runs (100 atoms): 1,077 to 1,405 s each on 4 vCPUs (AMD EPYC).", "r²SCAN+rVV10 relaxation in VASP, 6 runs (100 atoms): 522 to 2,433 s each on 16 vCPUs (AMD EPYC, Intel Xeon).", "r²SCAN response to a field in VASP, 4 runs (100 atoms): 2,387 to 3,857 s each on 16 vCPUs (AMD EPYC).", "r²SCAN+rVV10 force constants in VASP, 4 runs (100 atoms): 604 to 916 s each on 16 vCPUs (AMD EPYC, Intel Xeon).", "r²SCAN+rVV10 elastic constants in VASP, 6 runs (100 atoms): 833 to 2,033 s each on 16 vCPUs (AMD EPYC, Intel Xeon).", "HSE06 levels in VASP, 4 runs (100 atoms): 174 to 282 s each on 16 vCPUs (AMD EPYC, Intel Xeon).", "r²SCAN optical spectrum in VASP, 4 runs (100 atoms): 608 to 841 s each on 16 vCPUs (AMD EPYC)."]}